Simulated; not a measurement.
{"formula": "TiNi", "space_group": "Pm-3m", "property": "the elastic constants, and the bulk, shear and Young's moduli", "method": {"name": "small strains, starting from the crystal as relaxed in PBEsol", "program": "our DFT code", "run_in": "PBEsol", "as_run": ["Our DFT code strained the relaxed crystal, in PBEsol."], "in_general": "The cell is strained slightly along each independent direction, its atoms are relaxed, and the elastic constants are read from the stresses, in the ground state's own method and magnetic order. The moduli are Hill's means for a dense polycrystal at 0 K. They say how a perfect crystal gives at first, and nothing of when it yields or breaks. Our DFT code, VASP or ABINIT gives the forces and stresses, and our own scripts fit the constants to them. Outside our DFT code they also relax the atoms, and they correct VASP's stress for its cutoff."}, "notes": ["Our DFT code strained the relaxed crystal, in PBEsol."], "caution": "Some of these results are doubtful; see the notes after them.", "values": {"bulk_modulus_in_GPa": 177, "shear_modulus_in_GPa": 30, "Young's_modulus_in_GPa": 85}, "structure": {"cell": {"a": 2.97}, "sites": [["Ti", "1a", 0, 0, 0], ["Ni", "1b", 0.5, 0.5, 0.5]], "relaxed_in": "PBEsol", "starting_structure": "a calculated one from the Materials Project"}, "notes_on_the_results": {"notes": ["Elastic constants in GPa (atoms relaxed under strains of about 2%): C₁₁ = 194, C₁₂ = 168, C₄₄ = 52.4.", "A polycrystal, by Hill's mean: bulk modulus 177 GPa, shear modulus 30.0 GPa, Young's modulus 85.2 GPa, Poisson's ratio 0.42. The crystal is so anisotropic that the mean is only a rough guide, since Reuss's and Voigt's bounds put the shear modulus between 23.5 and 36.6 GPa."]}, "run_times": {"this_calculation": ["Our DFT code, PBEsol relaxation in a fixed cell for the elastic constants, 2 runs (2 atoms, 27×27×27 k-mesh, 1 step): 6 s each on 16 vCPUs."]}}